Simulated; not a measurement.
{"fragment": "BF3", "formula": "BF3", "face": "Rh(111)", "about": "Part of a network of reactions for the thermal atomic layer deposition of Rh on itself. The slab was cut from the crystal at rev-vdW-DF2's lattice (a = 3.811 Å), and is 6.6 Å thick, with its lowest 50% of atoms held. In rev-vdW-DF2's tests of this slab with Cl, CO and an adatom, a finer k-mesh than the energies' moved an energy of adsorption by up to 0.01 eV (0.6%), a wider cell (where the site was the same) by 0.04 eV (2.1%), and more held layers by 0.06 eV (3.0%), where the percentages are of those energies' mean size. The clean slab has no moment in rev-vdW-DF2, but r²SCAN+rVV10 has a magnetic state that is 3 meV an atom lower, which isn't used.", "method": "Plane-wave PAW DFT. rev-vdW-DF2 made the structures and vibrations, from starts that learned potentials proposed, and r²SCAN+rVV10, optB88-vdW and RPBE are single points on those structures. optB88-vdW is close kin to rev-vdW-DF2, so their agreement shows little, and RPBE has no dispersion, so it binds large fragments too weakly. A star marks what is adsorbed. Each fragment is alone in its cell on a clean face, where a film that grows is crowded and rough. Energies are electronic, with no zero-point energy unless they say so. The slab is Rh64, with its lowest 32 atoms held, in a cell of 1.01 nm² by 22.5 Å, with a dipole correction. Its k-mesh is 2×2 shifted for structures and 3×3 shifted for energies, which are extrapolated from a Gaussian smearing of 0.2 eV. Each energy had a search for lower electronic states. rev-vdW-DF2's also tested for a magnet, and the other methods have spin only where it found one. Free molecules and solids were relaxed in rev-vdW-DF2 too, in cells and meshes of their own, and each method has one cutoff for them and the slab. Atoms count as bonded within 1.22 times the sum of their covalent radii plus 0.1 Å, and hollows of different stacking aren't told apart. Wavenumbers are with the slab held still, so by the reduced mass the stretch of a bond to one of its atoms is too low, by up to about half where that atom is much the lighter.", "search": "The learned potential PET-MAD relaxed 112 starts, which were made by docking it at random sites. It then tried 64 changes to the lowest. Another learned potential relaxed 144 more starts. DFT relaxed 5 of the proposed structures.", "known_errors": ["Against 9 binding energies of H, O and small molecules on Ru, Rh and Ir, derived from measurements, the mean absolute error was 0.33 eV (29% of the mean size) in rev-vdW-DF2, 0.49 (43%) in r²SCAN+rVV10, 0.33 (29%) in optB88-vdW and 0.29 (25%) in RPBE. In rev-vdW-DF2, all of them were too strong. RPBE's error is mostly that of NH₃ and two alkanes, which it binds too weakly or not at all. In rev-vdW-DF2, 7 differences between them of over 0.2 eV (0.61 on average) were 25% off, and 100% had the right sign. So rev-vdW-DF2 missed our pass mark (0.2 eV and 25%, with differences under 50% off and 85% right in sign). Trends between faces are barely tested. No measured case had a halogen, a precursor or a large ligand, or was on Mo or a compound.", "A random 75 early fragments were searched again, about three times as hard and from another seed. In rev-vdW-DF2 that found a state over 0.1 eV lower (3% of a mean formation energy) in 6 of them, by at most 0.8 eV. The larger ones among them had had about 50 to 65 starts on PET-MAD, where later ones have 112."], "adsorption_energy_eV": {"reaction": "BF3(g) → BF3*", "rev-vdW-DF2": -0.21, "r²SCAN+rVV10": -0.34, "optB88-vdW": -0.28, "RPBE": 0.11, "range": "0.45 eV, 191% of their mean size (0.13 eV without RPBE)", "signs": "differ, but only by RPBE's"}, "formation_energy_eV": {"reaction": "3 HF(g) + BH3(g) → BF3* + 3 H2(g)", "rev-vdW-DF2": -4.36, "r²SCAN+rVV10": -4.63, "optB88-vdW": -4.51, "RPBE": -3.68, "range": "0.95 eV, 22% of their mean size (0.27 eV without RPBE)", "signs": "agree"}, "desorption": {"about": "Whole, by detailed balance with an ideal gas, assuming that every collision sticks with no barrier, on 15 sites a nm². It may react sooner. The adsorbate's atoms vibrate harmonically on a rigid slab, with imaginary modes and those under 50 cm⁻¹ raised to that, which understates the entropy of what is loosely bound.", "°C": [200, 300, 400], "rev-vdW-DF2_zero_point_change_on_adsorbing_eV": 0.01, "free_energy_of_adsorption_at_10_Pa_eV": {"rev-vdW-DF2": [0.82, 1.03, 1.22], "r²SCAN+rVV10": [0.7, 0.9, 1.09], "optB88-vdW": [0.75, 0.95, 1.15]}, "log10_rate_constant_per_s": {"rev-vdW-DF2": [12.8, 13.0, 13.1], "r²SCAN+rVV10": [11.4, 11.8, 12.1], "optB88-vdW": [12.0, 12.3, 12.5], "range": [1.4, 1.2, 1.0]}, "unbound_at_this_structure_or_too_weakly_bound_for_a_rate_in": ["RPBE"]}, "in_rev-vdW-DF2": {"bonded": "no bond to the slab", "bonds_to_the_slab_Å": "none, and the nearest contact is 3.27 Å", "own_bonds_Å": {"F1–B2": 1.32, "B2–F3": 1.32, "B2–F4": 1.32}, "bader_charge_e": -0.07, "bader_charges_e": {"F1": -0.83, "B2": 2.43, "F3": -0.83, "F4": -0.83}, "work_function_eV": {"clean": 5.43, "with_it": 5.39}, "largest_move_of_a_slab_atom_Å": 0.0, "wavenumbers_cm-1": "19 21 23 45 53 56 452 453 605 845 1383 1383", "structure_Å": "F1 0.00 0.00 3.27; B2 1.15 -0.66 3.25; F3 2.29 0.00 3.28; F4 1.15 -1.98 3.28"}, "run_times": ["a search for a fragment's poses with the learned potential PET-MAD (68 atoms): 391 s on 16 vCPUs (Intel Xeon).", "relaxations with a learned potential, and not DFT (68 atoms): 10 s on one shared H100.", "rev-vdW-DF2 relaxation of a slab, 6 runs (64 to 68 atoms): 27 to 237 s each on 16 vCPUs (AMD EPYC, Intel Xeon).", "rev-vdW-DF2 single point on a slab, with a search for lower electronic states, 3 runs (64 to 68 atoms): 21 to 280 s each on 16 vCPUs (AMD EPYC).", "r²SCAN+rVV10 single point on a slab, with a search for lower electronic states, 2 runs (64 to 68 atoms): 103 to 402 s each on 16 vCPUs (AMD EPYC, Intel Xeon).", "optB88-vdW single point on a slab, with a search for lower electronic states, 2 runs (64 to 68 atoms): 42 to 43 s each on 16 vCPUs (AMD EPYC).", "RPBE single point on a slab, with a search for lower electronic states, 2 runs (64 to 68 atoms): 26 to 117 s each on 16 vCPUs (AMD EPYC, Intel Xeon).", "rev-vdW-DF2 force constants of an adsorbate by finite differences in the DFT code (68 atoms): 745 s on 16 vCPUs (Intel Xeon)."]}